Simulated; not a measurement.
{"formula": "NaOsO3", "space_group": "Pnma", "property": "relaxed structure and ground state", "method": {"name": "r²SCAN", "program": "dft", "spin_orbit_shift_from": {"band gap": "r²SCAN+SOC", "formation energy": "r²SCAN+SOC"}, "in_general": "The crystal is relaxed with density functional theory in a plane-wave PAW code, using r²SCAN, a meta-GGA functional, with spin. DFT starts from a learned potential's guess (PET-MAD or PET-OMat) where that lies near the starting structure, and from the starting structure too where the guess goes far. A few collinear magnetic orders are tried wherever a moment survives, and the relaxation keeps the starting symmetry unless such an order lowers it. All this is at 0 K, for perfectly ordered crystals, without zero-point energy, spin–orbit coupling, a Hubbard U or long-range dispersion forces."}, "structure": {"cell": {"a": 5.376, "b": 7.562, "c": 5.314}, "sites": [["Na", "4c", 0.0387, 0.25, 0.491], ["Os", "4a", 0, 0, 0], ["O", "4c", 0.4869, 0.25, 0.5813], ["O", "8d", 0.2087, 0.5413, 0.7071]], "relaxed_in": "r²SCAN", "starting_structure": "a calculated one from the Materials Project", "before_relaxation": {"space_group": "Pnma", "cell": {"a": 5.4, "b": 7.564, "c": 5.301}, "sites": [["Na", "4c", 0.0426, 0.25, 0.4888], ["Os", "4a", 0, 0, 0], ["O", "4c", 0.4769, 0.25, 0.5874], ["O", "8d", 0.2069, 0.5451, 0.7044]]}}, "values": {"volume_Å3_per_atom": 10.8, "density_g_per_cm3": 8.03, "formation_energy_eV_per_atom": -1.438, "cohesive_energy_eV_per_atom": 4.98, "band_gap_eV": 0.59, "least_direct_gap_eV": 0.66, "formation_energy_with_spin_orbit_eV_per_atom": -1.444, "band_gap_with_spin_orbit_eV": 0.37, "magnetic_order": "antiferromagnetic", "net_spin_moment_μB_per_formula_unit": 0.0, "largest_atomic_spin_moment_μB": 1.04}, "notes_on_the_results": {"notes": ["Relaxed NaOsO₃: space group Pnma, 20 atoms in the primitive cell, 10.80 Å³ per atom, 8.03 g/cm³", "Neighbours: Na has 10 O (8 at 2.29 to 2.65 and 2 at 3.01 to 3.05 Å) [2 more O at 3.25 Å]. Os has 6 O at 1.94 Å [OsO₆ octahedron]. O1 has 2 Os at 1.94 Å (154° apart) and 4 Na (2 at 2.29 to 2.46 and 2 at 3.01 to 3.05 Å). O2 has 2 Os at 1.94 Å (153° apart) and 3 Na (1 at 2.32, 1 at 2.57 and 1 at 2.65 Å). The shortest Na–Os distance is 3.12 Å, Na–Na 3.71 Å and Os–Os 3.78 Å.", "Formation energy: −1.438 eV per atom, from bcc Na (space group Im-3m), hcp Os (space group P6_3/mmc) and O₂ molecules.", "Magnetism: antiferromagnetic, with no net moment. Spins are opposed in all of the Os–Os pairs at 3.78 Å and in none at 5.31 Å. The spins form alternating (110) layers, 2.2 Å apart. The pairs that O bridges at over 140° are Os–O–Os at 3.78 Å (153 to 154°), all opposed. The moments within atomic spheres, whose radii are about 0.4 of each atom's shortest bond and so grow with it, are Os ±1.04 μB.", "This is the lowest state found from 18 collinear starts. On the structure relaxed from parallel spins, rougher runs with fewer k-points give the states these energies in meV per Os, by the share of Os–Os pairs that are opposed: this order (all at 3.78 Å, none at 5.30 Å and none at 5.34 Å), −207; 5/6 at 3.78 Å, none at 5.30 Å and half at 5.34 Å, −143; 2/3 at 3.78 Å, none at 5.30 Å and half at 5.34 Å, −105; 2/3 at 3.78 Å, all at 5.30 Å and half at 5.34 Å, −103; parallel (0.7 μB on Os), 0. With each relaxed and with the full k-points, this state lies 201 meV per Os below parallel spins. The list leaves out further states, from −87 up. In the list, the state at 0 is a metal.", "Band gap (r²SCAN): 0.59 eV, indirect, from a point near k = (0.02, 0.13, 0.21) to a point near k = (0.26, 0.03, 0.26). The least direct gap is 0.66 eV, at a point near k = (0.26, 0.03, 0.26). Here k is in the reciprocal axes of the conventional cell.", "Band gap in r²SCAN, with spin–orbit coupling: 0.37 eV, against 0.59 eV without it.", "Spin moments in μB with the coupling (and without it, on the same k-mesh), given without their signs, and started from the ground state's own along c: Os 0.98 (1.04). Orbital moments aren't counted.", "In r²SCAN the coupling lowers the formation energy by 0.006 eV per atom, to −1.444."]}, "run_times": {"this_calculation": ["r²SCAN single point, 6 runs (20 atoms): from 11 s (96 k-points, light settings) to 26 s (96 k-points, spin-polarised, light settings) on 4 vCPUs (Intel Xeon), summing to 2.1 min.", "r²SCAN single point, 19 runs (spin-polarised): from 7 s (20 atoms, 128 k-points, light settings) to 28 s (40 atoms, 50 k-points, light settings) on 16 vCPUs, summing to 5.0 min.", "r²SCAN relaxation, 8 runs (spin-polarised): from 13 s (20 atoms, 96 k-points, 4 steps) to 56 s (40 atoms, 54 k-points, 6 steps) on 16 vCPUs, summing to 4.8 min.", "r²SCAN single point (20 atoms, 96 k-points, spin-polarised, light settings): 54 s on 16 vCPUs (Intel Xeon).", "r²SCAN single point with band energies, 3 runs (20 atoms, 200 k-points, spin-polarised): from 17 s (bands at 90 k-points) to 30 s (bands at 181 k-points) on 16 vCPUs, summing to 72 s.", "r²SCAN+SOC single point with band energies, 2 runs (20 atoms, 72 k-points): 83 s (bands at 18 k-points) and 7.8 min (with a search for the band edges over many further k-points) on 16 vCPUs (AMD EPYC).", "Together these used 5.8 vCPU-hours."]}}